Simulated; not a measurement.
{"formula": "PdSiSeS2", "space_group": "C2/m", "property": "effective masses", "method": {"name": "r²SCAN+rVV10 without spin–orbit coupling or phonons, as the bare bands' conductivity masses, averaged over each edge's carriers at 300 K", "program": "The DFT code and BoltzTraP2 26.3.1"}, "notes": ["A carrier's mass is the harmonic mean over directions.", "The distance to the next band is the least at one k-point, among the states within 0.1 eV of the edge.", "Coordinates of k are in the reciprocal axes of the conventional cell.", "The remaining notes are on the crystal's structure and ground state.", "The gap in r²SCAN+rVV10 is typically 20 to 30% too narrow, by our tests."], "caution": "Some of these results are doubtful; see the notes after them.", "values": {"electron_mass_mₑ": 0.55, "electron_masses_by_direction_mₑ": {"along b": 0.34, "at 3° from the normal to the ab plane": 0.45, "at 3° from a": 3.0}, "electron_density_of_states_mass_mₑ": 1.1, "effective_density_of_conduction_states_at_300_K_per_cm3": 2.9e+19, "conduction_bottom_at": "near k = (0.07, 0.23, 0.49)", "distance_to_the_next_conduction_band_eV": 0.25, "hole_mass_mₑ": 2.1, "hole_masses_by_direction_mₑ": {"at 10° from a": 1.4, "along b": 2.6, "at 10° from the normal to the ab plane": 3.1}, "hole_density_of_states_mass_mₑ": 2.7, "effective_density_of_valence_states_at_300_K_per_cm3": 1.1e+20, "valence_top_at": "zone-boundary point k = (0, 0, 0.5)", "distance_to_the_next_valence_band_eV": 0.11}, "structure": {"cell": {"a": 14.176, "b": 3.437, "c": 9.338, "beta": 107.19}, "sites": [["Pd", "4i", 0.1136, 0, 0.484], ["Si", "4i", 0.4137, 0, 0.1939], ["Se", "4i", 0.4177, 0, 0.7092], ["S", "4i", 0.1267, 0, 0.953], ["S", "4i", 0.3258, 0, 0.3427]], "relaxed_in": "r²SCAN+rVV10", "starting_structure": "a calculated one from the Open Quantum Materials Database"}, "ground_state": {"method": "r²SCAN+rVV10", "program": "dft", "energy_above_hull_meV_per_atom": 36, "magnetic_order": "none"}, "notes_on_the_results": {"notes": ["HSE06 puts the valence top at Γ, so the holes' masses may differ from these.", "The gap of these bands, 1.27 eV, is well under HSE06's with spin–orbit coupling, 2.20, so their edges may be other states than the real ones, or have other shapes."], "on_the_method": {"known_error": "These bands' gap is far from HSE06's, which our tests don't cover, and a light band's mass can then be off by a factor of two or more."}}, "run_times": {"this_property": ["r²SCAN+rVV10 single point with band energies, 5 runs (10 atoms, 60 k-points): from 8 s (bands at 82 k-points) to 17 s (bands at 320 k-points) on 16 vCPUs (AMD EPYC), summing to 63 s.", "r²SCAN+rVV10 single point with band energies (10 atoms, 60 k-points, bands at 2 k-points): 6 s on 4 vCPUs (AMD EPYC).", "BoltzTraP2, band interpolation and Boltzmann transport (10 atoms, 6 bands, 584 irreducible k-points): 11 s on 4 vCPUs (AMD EPYC).", "Together these used 18 vCPU-minutes."]}}